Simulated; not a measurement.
{"title": "Cl* + H* → HCl(g), at neighbouring atoms of two dimers in one row (Si–Cl and Si–H) on otherwise H-covered Si(001)-2×1, with one C atom just under the site", "sort": "recombinative desorption", "process": "epitaxy on Si from the vapour, or its doping, pretreatment or contamination", "equation": "Cl* + H* → HCl(g)", "surface": "H-covered Si(001)-2×1, with one C atom just under the site: rows of dimers, eight to a cell. Each dangling bond bears H, except at the reacting site. The site is neighbouring atoms of two dimers in one row (Si and Si), of which the first bears Cl and the second H. In the equation, * marks a group on the surface.", "series": [{"series": "recombinative desorption, as a guest atom changes (reaction: Cl* + H* → HCl(g); crystal: Si; face: (001)-2×1; cover of the other sites: H; at neighbouring atoms of two dimers in one row (Si–Cl and Si–H))", "what_changes": "a guest atom", "here": "with one C atom just under the site"}, {"series": "recombinative desorption, as the reaction changes (crystal: Si; face: (001)-2×1; cover of the other sites: H; site: neighbouring atoms of two dimers in one row; a guest atom: with one C atom just under the site)", "what_changes": "the reaction", "here": "Cl* + H* → HCl(g), at neighbouring atoms of two dimers in one row (Si–Cl and Si–H)"}, {"series": "recombinative desorption, as the site changes (reaction: Cl* + H* → HCl(g); crystal: Si; face: (001)-2×1; cover of the other sites: H; a guest atom: with one C atom just under the site)", "what_changes": "the site", "here": "at neighbouring atoms of two dimers in one row (Si–Cl and Si–H)"}, {"series": "recombinative desorption, as the cover of the other sites changes (reaction: Cl* + H* → HCl(g); crystal: Si; face: (001)-2×1; a guest atom: with one C atom just under the site; at neighbouring atoms of two dimers in one row (Si–Cl and Si–H))", "what_changes": "the cover of the other sites", "here": "H"}], "method": {"slab": "The slab has 7 atomic layers, and was built at the bulk's r²SCAN+rVV10 lattice constants. Its lowest two layers are held, as is the underside's ending of H. The top's reconstruction and cover were chosen, and weren't tested against others. For this record DFT relaxed all but the 64 held atoms of the slab's 160 (Si₁₁₁CH₄₇Cl), in a periodic cell of 15.37 by 15.37 Å at 90° (2.36 nm²) that is 25 Å high.", "dft": "Plane-wave PAW DFT in our DFT code, with a cutoff of 510 eV (around which the plane waves fade out), the single k-point (0.25, 0.25), Gaussian smearing of 0.02 eV and a dipole correction. Each gas is one molecule in a box, at the same cutoff. Structures were converged on r²SCAN+rVV10's own forces, to 0.03 eV/Å unless a doubt says otherwise, by our optimiser, in which a learned potential only chooses the next point. Each energy is then a single point with a search for lower electronic states, magnetic ones included. The values in HSE06-D3(BJ), rev-vdW-DF2 and RPBE are such single points on r²SCAN+rVV10's structures, and not those methods' own minima or saddles. RPBE has no dispersion term, so can put a state that dispersion binds, as it does a large adsorbed molecule, far too high.", "search": "Paths were searched with the potential PET-MAD (PET-MAD-S 1.6, learned from r²SCAN without spin), with D3(BJ) added. From 1 choice of reacting atoms it relaxed 80 poses with the bonds half made, tried to climb from 1 of them to saddles, and drove the bonds from 10 other starts, and found 10 paths, repeats included. One of the lowest paths was then tried in DFT. Each saddle has a negative curvature in DFT, and was followed down on both sides. A lower path, or another reaction altogether, may exist.", "clusters": "A value “on a cluster” is the slab's in HSE06-D3(BJ), plus the named method's less HSE06-D3(BJ)'s on CH19ClSi12, which is cut from each structure around the reacting atoms, with H on its 16 cut bonds. A gas is its own cluster. Those runs are our DFT code's, all-electron and scalar-relativistic, with the functionals in x2c-TZVPPall with added diffuse functions, and with no counterpoise correction. Whatever the cluster leaves out, such as most of a molecule's binding by dispersion, stays the hybrid's. As a test of the cut, the change from r²SCAN+rVV10 to HSE06-D3(BJ) in the barrier differs by 0.02 eV between cluster and slab, or 1% of that value.", "zero_point_terms": "They are harmonic, from the vibrations of 11 atoms at and around the reacting bonds, with all the others held. Each is for r²SCAN+rVV10's own states, and needn't suit a method whose value is between others."}, "known_errors": ["This sort of step missed our check against measurements. Against 6 measured barriers to the desorption of H₂ from Si, Ge and diamond, and of HCl and HBr from Ge, with zero-point terms added and the lowest of our mechanisms for each, r²SCAN+rVV10 was off by 0.33 eV on average (15% of their mean size), and too high in 4. On the same structures the error was 0.34 eV (15%) in HSE06-D3(BJ), 0.43 eV (19%) in rev-vdW-DF2, 0.49 eV (21%) in RPBE. Of 8 differences over 0.3 eV between those cases, r²SCAN+rVV10 had the right sign in 8, and was off by 0.63 eV (39%) on average. Most of the references rest on desorption peaks with an assumed prefactor, and are uncertain by about 15%. The largest misses, on diamond, are each for one mechanism. ", "In 94 random steps of this kind, a second search with two to four times the tries found a path more than 0.1 eV lower, or one with no barrier, in 6, where barriers averaged 1.0 eV. Six slower ones hadn't ended, and neither search can find a mechanism that wasn't among its routes.", "On our structures, mostly of non-metals, VASP's single points repeated 133 of r²SCAN+rVV10's barriers to 0.008 eV on average (1% of their mean size), and 159 reaction energies to 0.012 eV (1%). A finer k-mesh moved such values by under 0.01 eV on average (under 1%), and by 0.17 eV at most.", "Energies are electronic ones, extrapolated to no smearing, with no zero-point, thermal or entropy terms and no spin–orbit coupling. They hold for this slab and coverage, and the slab's size wasn't varied for this case."], "doubts": ["Some of these results are doubtful; see the notes after them."], "reacting_bonds": {"site_and_mechanism": "the two groups join and leave", "bonds_to_form": ["Cl160–H159"], "bonds_to_break": ["Si15–H159"], "bonds_free_to_break_or_stay": ["Si11–Cl160"]}, "outcome": "One saddle was found on the path. The path's largest rise is from the surface before the step to the products apart.", "values": [{"quantity": "barrier", "definition": "The energy of the saddle less that of the surface before the step.", "eV": {"r²SCAN+rVV10": 3.09, "HSE06-D3(BJ)": 3.08, "rev-vdW-DF2": 2.8, "RPBE": 2.68, "ωB97M-V on a cluster": 3.33}, "agreement": "The slab's 3 methods with dispersion span 0.29 eV, or 9% of r²SCAN+rVV10's value.", "zero_point_term_to_add_eV": {"r²SCAN+rVV10": -0.07}}, {"quantity": "reverse barrier", "definition": "The energy of the saddle less that of the path's end.", "eV": {"r²SCAN+rVV10": 0.07, "HSE06-D3(BJ)": 0.07, "rev-vdW-DF2": -0.11, "RPBE": -0.11, "ωB97M-V on a cluster": null}, "agreement": "The slab's 3 methods with dispersion disagree on the sign, and span 0.18 eV. RPBE, without dispersion, has the opposite sign to r²SCAN+rVV10.", "zero_point_term_to_add_eV": {"r²SCAN+rVV10": -0.01}}, {"quantity": "largest rise", "definition": "Each method's own largest rise from one state to a later one, between the reactants and the products, among the states that it calculated. In r²SCAN+rVV10 it's from the surface before the step to the products apart.", "eV": {"r²SCAN+rVV10": 3.27, "HSE06-D3(BJ)": 3.29, "rev-vdW-DF2": 3.18, "RPBE": 2.79, "ωB97M-V on a cluster": null}, "agreement": "The slab's 3 methods with dispersion span 0.11 eV, or 3% of r²SCAN+rVV10's value.", "zero_point_term_to_add_eV": {"r²SCAN+rVV10": -0.08}}, {"quantity": "reaction energy", "definition": "The energy of the products apart less that of the surface before the step. It's negative where the step releases energy. The surface after is the lowest of 3 relaxed forms.", "eV": {"r²SCAN+rVV10": 3.27, "HSE06-D3(BJ)": 3.29, "rev-vdW-DF2": 3.18, "RPBE": 2.77, "ωB97M-V on a cluster": null}, "agreement": "The slab's 3 methods with dispersion agree on the sign, and span 0.11 eV, or 3% of r²SCAN+rVV10's value. RPBE, without dispersion, has the same sign as r²SCAN+rVV10.", "zero_point_term_to_add_eV": {"r²SCAN+rVV10": -0.08}}, {"quantity": "reaction energy before anything leaves", "definition": "The energy of the path's end less that of the surface before the step.", "eV": {"r²SCAN+rVV10": 3.03, "HSE06-D3(BJ)": 3.0, "rev-vdW-DF2": 2.91, "RPBE": 2.79, "ωB97M-V on a cluster": null}, "agreement": "The slab's 3 methods with dispersion agree on the sign, and span 0.12 eV, or 4% of r²SCAN+rVV10's value. RPBE, without dispersion, has the same sign as r²SCAN+rVV10.", "zero_point_term_to_add_eV": {"r²SCAN+rVV10": -0.06}}, {"quantity": "desorption energy of what leaves", "definition": "The energy of the products apart less that of the path's end. It includes the surface's relaxation afterwards, and no barrier to it was searched for.", "eV": {"r²SCAN+rVV10": 0.24, "HSE06-D3(BJ)": 0.29, "rev-vdW-DF2": 0.27, "RPBE": -0.03, "ωB97M-V on a cluster": null}, "agreement": "The slab's 3 methods with dispersion agree on the sign, and span 0.05 eV, or 21% of r²SCAN+rVV10's value.", "zero_point_term_to_add_eV": {"r²SCAN+rVV10": -0.02}}], "rate_constants": {"about": "log₁₀ of rates in s⁻¹ over one saddle at one site, by harmonic transition-state theory. Each takes its method's energies, and r²SCAN+rVV10's quantum vibrations of the atoms that the zero-point terms cover, with those under 50 cm⁻¹ raised to that. The spread is that of the methods with dispersion. It isn't the whole error, since tunnelling, other paths, anharmonic motion and the other atoms' entropy are left out. None is given where a barrier is too low for the theory, or from a molecule that the method binds by under 3kT. They haven't been checked against measurements, and aren't rates of growth or etching.", "tables": [{"of": "From the surface before the step over the saddle. The products lie above this saddle, so the whole step can be far slower.", "rates": [{"celsius": 400, "log10_per_second": {"r²SCAN+rVV10": -9.2, "HSE06-D3(BJ)": -9.1, "rev-vdW-DF2": -7.0, "RPBE": -6.1, "ωB97M-V on a cluster": -11.0}, "spread_in_decades": 4.0}, {"celsius": 600, "log10_per_second": {"r²SCAN+rVV10": -4.0, "HSE06-D3(BJ)": -3.8, "rev-vdW-DF2": -2.2, "RPBE": -1.6, "ωB97M-V on a cluster": -5.3}, "spread_in_decades": 3.1}, {"celsius": 800, "log10_per_second": {"r²SCAN+rVV10": -0.6, "HSE06-D3(BJ)": -0.6, "rev-vdW-DF2": 0.7, "RPBE": 1.3, "ωB97M-V on a cluster": -1.8}, "spread_in_decades": 2.5}, {"celsius": 1000, "log10_per_second": {"r²SCAN+rVV10": 1.6, "HSE06-D3(BJ)": 1.7, "rev-vdW-DF2": 2.8, "RPBE": 3.3, "ωB97M-V on a cluster": 0.7}, "spread_in_decades": 2.1}]}, {"of": "Backwards from the path's end over the saddle. The molecule can desorb instead, so this doesn't rank gases by how readily they react.", "rates": [{"celsius": 400, "log10_per_second": {"r²SCAN+rVV10": 11.4, "HSE06-D3(BJ)": 11.4, "rev-vdW-DF2": null, "RPBE": null}}, {"celsius": 600, "log10_per_second": {"r²SCAN+rVV10": null, "HSE06-D3(BJ)": 11.5, "rev-vdW-DF2": null, "RPBE": null}}]}]}, "notes": ["HSE06-D3(BJ)'s values, and those on a cluster that build on them, are less sure, since the program warned of the saddle, the path's end and the surface after the step (dispersion reference change).", "ωB97M-V on a cluster gave no energy for the path's end and the surface after the step. A closed shell or a doublet on the cluster can't stand for the slab's spin."], "states": {"about": "All of these are r²SCAN+rVV10's, unless a key names another method. An atom's number is its place in the cell, and a bonded neighbour is any atom within about 1.3 times the sum of the covalent radii, which at a saddle can be a mere contact. Energies count from the surface before the step, with any arriving gas far away. An imaginary wavenumber is from DFT's curvature along a direction that the optimiser's model gave, so its size is a lower limit. Stiff vibrations are the harmonic ones above 1300 cm⁻¹, of the atoms around the reacting bonds alone. Bader's charges are left out where their basins were doubtful, and on a slab with covalent bonds between like atoms, where their signs can mislead. Löwdin's are on another scale, and are too positive by the electrons that their orbitals miss, as their mean shows. Atoms' moments are Hirshfeld's. A slab's gap and edges are those of the whole thin slab at its k-points, surface states and underside included, so they aren't the material's own. Those points omit Γ, so they can overstate even the slab's gap, and serve only to compare states. Where a molecule has no bound empty level, its LUMO is a state of its box. The dipole is the whole cell's, and is positive where its positive end is on top.", "in_order": [{"state": "the surface before the step", "is": "a minimum", "energy_eV": 0.0, "lengths_Å": {"Cl160–H159": 4.28, "Si15–H159": 1.49, "Si11–Cl160": 2.09}, "stiff_vibrations_per_cm": [2157, 2162, 2164], "bonded_neighbours_Å": {"Si11": "C23 1.95, Cl160 2.09, Si27 2.39, Si12 2.43", "Si15": "H159 1.49, Si27 2.40, Si31 2.40, Si16 2.41", "H159": "Si15 1.49", "Cl160": "Si11 2.09"}, "loewdin_charges_e": {"Si11": 0.6, "Si15": 0.15, "H159": -0.04, "Cl160": -0.25, "mean of all atoms": 0.04}, "gap_eV": {"r²SCAN+rVV10": 1.82, "HSE06-D3(BJ)": 2.29}, "band_edges_from_the_vacuum_eV": {"r²SCAN+rVV10": {"highest_filled": -5.43, "lowest_empty": -3.61}, "HSE06-D3(BJ)": {"highest_filled": -5.69, "lowest_empty": -3.4}}, "dipole_e_Å": 0.1}, {"state": "the path's start", "is": "a minimum", "energy_eV": 0.0, "lengths_Å": {"Cl160–H159": 4.28, "Si15–H159": 1.49, "Si11–Cl160": 2.09}}, {"state": "the saddle", "is": "a saddle", "energy_eV": 3.09, "lengths_Å": {"Cl160–H159": 1.36, "Si15–H159": 2.21, "Si11–Cl160": 3.75}, "angles_deg": {"Si15–H159–Cl160": 163, "Si11–Cl160–H159": 79}, "imaginary_wavenumber_per_cm": 18, "stiff_vibrations_per_cm": [1899, 2153, 2170], "bonded_neighbours_Å": {"Si11": "C23 1.92, Si27 2.34, Si12 2.41", "Si15": "Si27 2.41, Si31 2.43, Si16 2.43", "H159": "Cl160 1.36", "Cl160": "H159 1.36"}, "loewdin_charges_e": {"Si11": 0.5, "Si15": -0.17, "H159": 0.2, "Cl160": -0.26, "mean of all atoms": 0.04}, "gap_eV": {"r²SCAN+rVV10": 0.81, "HSE06-D3(BJ)": 1.14}, "dipole_e_Å": -0.12}, {"state": "intermediate 1", "is": "a minimum", "energy_eV": 3.09, "lengths_Å": {"Cl160–H159": 1.36, "Si15–H159": 2.18, "Si11–Cl160": 4.04}}, {"state": "the path's end", "is": "a minimum", "energy_eV": 3.03, "lengths_Å": {"Cl160–H159": 1.31, "Si15–H159": 2.41, "Si11–Cl160": 4.11}, "stiff_vibrations_per_cm": [2160, 2163, 2441], "bonded_neighbours_Å": {"Si11": "C23 1.97, Si27 2.38, Si12 2.42", "Si15": "Si27 2.38, Si31 2.38, Si16 2.40", "H159": "Cl160 1.31", "Cl160": "H159 1.31"}, "loewdin_charges_e": {"Si11": 0.29, "Si15": -0.01, "H159": 0.22, "Cl160": -0.21, "mean of all atoms": 0.04}, "moments_muB": {"cell": 0.0, "Si11": 0.54, "Si15": -0.48}, "gap_eV": {"r²SCAN+rVV10": 1.0, "HSE06-D3(BJ)": 1.3}, "dipole_e_Å": 0.02}, {"state": "the surface after the step", "is": "a minimum", "stiff_vibrations_per_cm": [2156, 2160], "bonded_neighbours_Å": {"Si11": "C23 1.97, Si27 2.39, Si12 2.42", "Si15": "Si27 2.38, Si31 2.38, Si16 2.40"}, "loewdin_charges_e": {"Si11": 0.27, "Si15": 0.01, "mean of all atoms": 0.04}, "moments_muB": {"cell": 0.0, "Si15": 0.58, "Si11": -0.56}, "gap_eV": {"r²SCAN+rVV10": 1.23, "HSE06-D3(BJ)": 1.54}, "band_edges_from_the_vacuum_eV": {"r²SCAN+rVV10": {"highest_filled": -5.13, "lowest_empty": -3.9}, "HSE06-D3(BJ)": {"highest_filled": -5.29, "lowest_empty": -3.75}}, "dipole_e_Å": 0.18}, {"state": "the leaving gas", "is": "a molecule of HCl", "lengths_Å": {"Cl160–H159": 1.28}, "stiff_vibrations_per_cm": [2972], "bonded_neighbours_Å": {"H159": "Cl160 1.28", "Cl160": "H159 1.28"}, "loewdin_charges_e": {"H159": 0.28, "Cl160": -0.19, "mean of all atoms": 0.05}, "homo_lumo_gap_eV": {"r²SCAN+rVV10": 7.77, "HSE06-D3(BJ)": 8.29}}]}, "structures": {"about": "Positions in Å of the reacting groups and the atoms that hold them, with the vacuum along +z. The slab is periodic in its plane, so two bonded atoms may be printed a cell apart. The minima and saddles are r²SCAN+rVV10's.", "the path's start": "Si11 8.26 7.36 14.58; Si12 10.66 7.61 14.91; Si15 8.36 11.45 14.97; Si16 10.77 11.50 14.99; C23 7.89 5.77 13.51; Si27 7.75 9.52 13.68; Si31 7.77 13.45 13.78; H159 7.82 11.45 16.36; Cl160 7.25 7.21 16.40", "the saddle": "Si11 8.39 7.48 14.25; Si12 10.72 7.63 14.87; Si15 8.28 11.47 15.19; Si16 10.70 11.52 15.01; C23 7.89 5.80 13.46; Si27 7.71 9.66 13.71; Si31 7.78 13.41 13.82; H159 7.25 10.13 16.61; Cl160 6.65 9.05 17.18", "the path's end": "Si11 8.29 7.35 14.56; Si12 10.67 7.61 14.90; Si15 8.39 11.45 14.88; Si16 10.79 11.51 14.98; C23 7.89 5.76 13.48; Si27 7.72 9.50 13.70; Si31 7.76 13.47 13.77; H159 7.00 10.42 16.55; Cl160 6.16 9.66 17.21"}, "notes_on_the_results": {"doubts": ["At the saddle none of the step's own bonds is clearly forming or breaking: each is either well beyond a bond's length or little changed by the unstable mode, in which Cl160 moves most. So it's either a very loose saddle or that of another motion on the way, such as a group's turning. Values that rest on it are this path's, and a better path may lie lower."]}, "run_times": ["relaxations with the learned potential PET-MAD and D3(BJ) (160 atoms): 38 s on 8 vCPUs (AMD EPYC).", "search for the step's paths with the learned potential PET-MAD and D3(BJ) (160 atoms): 1,784 s on 16 vCPUs (AMD EPYC).", "r²SCAN+rVV10 relaxation in our DFT code, with the learned potential PET-MAD choosing the steps, 6 runs (158 to 160 atoms): 57 to 260 s each on 16 vCPUs (AMD EPYC).", "r²SCAN+rVV10 single point in our DFT code, with a search for lower electronic states, 11 runs (158 to 160 atoms): 110 to 329 s each on 16 vCPUs (AMD EPYC, Intel Xeon).", "r²SCAN+rVV10 search for saddles and their ends in our DFT code, with the learned potential PET-MAD choosing the steps (160 atoms): 7,466 s on 16 vCPUs (AMD EPYC).", "r²SCAN+rVV10 relaxation of a molecule in our DFT code, with the learned potential PET-MAD choosing the steps (2 atoms): 19 s on 8 vCPUs (AMD EPYC).", "r²SCAN+rVV10 single point of a molecule in our DFT code, with a search for lower electronic states (2 atoms): 14 s on 8 vCPUs (AMD EPYC).", "rev-vdW-DF2 single point of a molecule in our DFT code, with a search for lower electronic states (2 atoms): 18 s on 8 vCPUs (AMD EPYC).", "RPBE single point of a molecule in our DFT code, with a search for lower electronic states (2 atoms): 9 s on 8 vCPUs (AMD EPYC).", "HSE06-D3(BJ) single point of a molecule in our DFT code, with a search for lower electronic states (2 atoms): 16 s on 8 vCPUs (AMD EPYC).", "rev-vdW-DF2 single point in our DFT code, with a search for lower electronic states (160 atoms): 89 s on 16 vCPUs (AMD EPYC).", "RPBE single point in our DFT code, with a search for lower electronic states (160 atoms): 80 s on 16 vCPUs (AMD EPYC).", "HSE06-D3(BJ) single point in our DFT code, with a search for lower electronic states (160 atoms): 23 s on one H200.", "rev-vdW-DF2 single points on 3 structures in our DFT code, with a search for lower electronic states (160 atoms): 464 s on 16 vCPUs (AMD EPYC).", "RPBE single points on 3 structures in our DFT code, with a search for lower electronic states (160 atoms): 427 s on 16 vCPUs (AMD EPYC).", "HSE06-D3(BJ) single points on 3 structures in our DFT code, with a search for lower electronic states (160 atoms): 76 s on one H200.", "r²SCAN+rVV10 force constants by finite differences in our DFT code, 4 runs (158 to 160 atoms): 979 to 3,124 s each on 16 vCPUs (AMD EPYC).", "r²SCAN+rVV10 force constants by finite differences in our DFT code (2 atoms): 31 s on 8 vCPUs (AMD EPYC).", "single points of a molecule or a capped cluster in HSE06-D3(BJ), ωB97M-V, r²SCAN+rVV10, in a triple-zeta basis, in our DFT code, 3 runs (2 to 33 atoms): 6 to 88 s each on 8 vCPUs (AMD EPYC)."]}